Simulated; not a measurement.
{"what": "the N 1s and Ga 2p XPS lines at a defect", "defect": "interstitial H", "place": "5.2 Å into the Al₀.₂₅Ga₀.₇₅N from interface 2, the N face, (000-1), of GaN against Al₀.₂₅Ga₀.₇₅N", "stack": "Al₀.₂₅Ga₀.₇₅N on GaN(0001)", "series": ["XPS lines: interstitial H in a stack of Al₀.₂₅Ga₀.₇₅N on GaN(0001), by its depth at interface 2, the N face, (000-1), of GaN against Al₀.₂₅Ga₀.₇₅N"], "model": "The clean cell has 320 atoms and is 12.7 × 11.0 Å in the plane. It repeats 13 Å of GaN and 13 Å of Al₀.₂₅Ga₀.₇₅N, with no vacuum. The cell is a coherent (0001) superlattice of 13 Å of GaN and 13 Å of Al₀.₂₅Ga₀.₇₅N, with GaN's r²SCAN lattice constant in the plane (a = 3.184 Å). The Al₀.₂₅Ga₀.₇₅N is stretched by 0.7%. An alloy is ordered, so that each site's four neighbours have their sublattice's mean composition, and its band edges differ somewhat from a random one's. The stack has no carriers to screen its interfaces' polarisation charges, so each layer has a field, and there is no electron gas. It was built from the ideal lattices, and r²SCAN relaxed its atoms and its period.", "method": "XPS binding energies by ΔSCF in VASP 6.6.1, with plane waves to 420 eV and PAW potentials, in the screened hybrid HSE06, the meta-GGA r²SCAN and the GGA PBEsol, each self-consistent. A binding energy is the total energy with one core electron taken from one atom, less the ground state's, with the atoms held. The valence electrons relax about the hole. The hole is spherical and has no spin, and the other core electrons are frozen, so there are no multiplets, spin–orbit splittings, satellites or widths. The structures were relaxed beforehand in our DFT code's HSE06. The runs have the one k-point (¼, ¼, ¼). The electron leaves the cell, and the hole's periodic images are removed by this study's own solution of Komsa and Pasquarello's model, with the layers' calculated optical permittivities. That leaves a lone hole at its nearest interface, with the thick layer on each side going on for ever, and with any layer of under 8.5 Å between them as it is. No layer has free carriers. The defect has the lowest form that a search found near its site, from starts that were built by rule or proposed by learned potentials. It's named as it was built, and its bonds show what it became. Only a few of the added and near atoms have a hole. Most near ones were picked for a bond to an added atom or for the largest change of their potential in our DFT code, so they aren't typical. Each charge has the spin that a search for lower electronic states found in our DFT code, and keeps it with the hole. Of the charges that stayed at the defect, those given are up to three that HSE06 has lowest as the Fermi level crosses the gap of GaN, with the one at its top, and the neutral one of a bare O vacancy. None under −4 was tried, and those over +4 only for some impurities and added protons. The defect's own images are removed by that model too, with static permittivities, and its cell is lined up with the clean stack at the far atoms. The PAW files are Al_GW, Ga_d, H and N. VASP's warning from BRMIX comes once, as a charged cell's run starts from neutral atoms' densities, and is harmless there. Where mixing didn't settle, a run went on by direct minimisation, and any error from FEXCP is that first try's.", "known_errors": "Against measurements, this study's HSE06 values (r²SCAN's at metals) were off on average by 0.32 eV (28.4%) in 55 shifts of atoms at interfaces or defects (with the right sign in 50 of the 51 of 0.3 eV or more), 0.33 eV (12.1%) in 16 shifts between layers (with the right sign in 16 of the 16 of 0.3 eV or more) and 0.42 eV (42% of a typical shift of 1 eV) in 38 lines counted from another element's or from a metal's Fermi level. Our marks are 25% with nine right signs in ten for each of the first two groups, and 0.5 eV for the third. By those, the first misses. Without GeO₂'s values, whose miss led us to change Ge's PAW file, the first group was 0.29 eV (26.6%) off, and the first misses. 49 more measured values have no calculated one. A measured peak's assignment to a bonding is itself often inferred, and some were measured on another shell, as Ga's and Ge's 3d. Of the shifts in the first two groups, Ga's 6 were 0.39 eV (55%) off, too small. As a test of the frozen core, HSE06's shifts between gas molecules were set against all-electron ΔSCF in PySCF: N 1s was, on average over 5 shifts, 0.07 eV (2%) off; Ga 2p was, on average over 2 shifts, 0.08 eV (5%) too large. In r²SCAN, a cell of twice the area moved six shifts in three clean stacks by up to 0.04 eV (4% of a shift of 1 eV), and a 4 × 4 mesh of k-points by up to 0.01. A shift between two layers includes this model's interface dipole. Its error can only be judged from the band offsets, which have the functional's own error too. Over this study's defects the size checks average 0.02, 0.03 and 0.07 eV at charges 0, ±1 and ±2 (about 9, 3 and 6% of the initial-state changes), though far-reaching forms have none. At ±3 and ±4, where few have one, the correction for the defect's images averages 0.4 eV (25%). No higher charge has one, so those are the least sure. ", "conventions": "A shift is positive where the binding energy is higher, and counts from a layer's mean line in the clean stack: N 1s and Ga 2p from that of the GaN. A mean line is that of the layer's regular inner atoms, with their mean initial state and the mean screening of up to three of them. A shift's initial-state part is that of the core's Kohn–Sham level in the ground state, and its final-state part is the rest, which comes from how the hole is screened. Each binding energy is calculated as a difference from the same line in a gas, and put on an absolute scale by the measured N 1s at 405.56 eV in NH₃ (as given in Huang, J. Chem. Theory Comput., 20, 7990, 2024). A shift uses no measured value. The valence edge of GaN is its bulk's, at the layer's middle in the clean stack, in each functional's own bands, and a crystal's includes spin–orbit coupling. Its distance from this cell's last filled level is our DFT code's, with r²SCAN's for PBEsol. A measurement from the Fermi level is higher by that level's height over the edge. An IAO charge is an atom's charge in our DFT code's intrinsic atomic orbitals, in HSE06, without the hole. Atoms keep their numbers in the clean stack. A depth counts from the plane that divides two layers, which an interface's own atoms can lie on either side of. Interface 1 is the Ga face, (0001), of GaN under Al₀.₂₅Ga₀.₇₅N. Interface 2 is the N face, (000-1), of GaN against Al₀.₂₅Ga₀.₇₅N. Added atoms follow the last. A change is an atom's binding energy with the defect, less its own in the clean stack. Places in Å count from the defect's centre, with z across the layers. A size check is what a cell of twice the area, relaxed again, would add to a line's initial-state part, going by the potential at that atom in our DFT code's HSE06. The values don't include it.", "mean_lines_of_the_clean_stack": [{"line": "Ga 2p", "layer": "GaN", "inner_atoms": 48, "of_which_a_hole_counts_in_the_mean": 1, "shift_eV": "the zero", "Ga 2p binding energy from the valence edge of GaN, less that of gaseous GaCl₃ from the vacuum, eV": {"HSE06": -11.14, "r²SCAN": -10.56, "PBEsol": -10.24}, "standard_deviation_of_their_initial_state_shifts_in_PBEsol_eV": 0.02, "slope_of_the_layer's_initial_state_shifts_along_z_in_PBEsol_eV_per_nm": 0.08, "part of the line that is screening by the other layers, in the continuum model, eV": 0.0}, {"line": "N 1s", "layer": "GaN", "inner_atoms": 48, "of_which_a_hole_counts_in_the_mean": 1, "shift_eV": "the zero", "N 1s binding energy from the valence edge of GaN, eV": {"HSE06": 395.25, "r²SCAN": 395.71, "PBEsol": 396.17}, "standard_deviation_of_their_initial_state_shifts_in_PBEsol_eV": 0.02, "slope_of_the_layer's_initial_state_shifts_along_z_in_PBEsol_eV_per_nm": 0.08, "part of the line that is screening by the other layers, in the continuum model, eV": 0.0}, {"line": "Ga 2p", "layer": "Al₀.₂₅Ga₀.₇₅N", "inner_atoms": 36, "of_which_a_hole_counts_in_the_mean": 1, "shift_eV": {"HSE06": 0.1, "r²SCAN": 0.1, "PBEsol": 0.1}, "Ga 2p binding energy from the valence edge of GaN, less that of gaseous GaCl₃ from the vacuum, eV": {"HSE06": -11.04, "r²SCAN": -10.46, "PBEsol": -10.14}, "standard_deviation_of_their_initial_state_shifts_in_PBEsol_eV": 0.02, "slope_of_the_layer's_initial_state_shifts_along_z_in_PBEsol_eV_per_nm": -0.09, "part of the line that is screening by the other layers, in the continuum model, eV": 0.0}, {"line": "N 1s", "layer": "Al₀.₂₅Ga₀.₇₅N", "inner_atoms": 48, "of_which_a_hole_counts_in_the_mean": 1, "shift_eV": {"HSE06": -0.06, "r²SCAN": -0.05, "PBEsol": -0.06}, "N 1s binding energy from the valence edge of GaN, eV": {"HSE06": 395.19, "r²SCAN": 395.66, "PBEsol": 396.1}, "standard_deviation_of_their_initial_state_shifts_in_PBEsol_eV": 0.03, "slope_of_the_layer's_initial_state_shifts_along_z_in_PBEsol_eV_per_nm": -0.09, "part of the line that is screening by the other layers, in the continuum model, eV": 0.0}], "the_same_atoms_in_the_clean_stack": [{"atom": "N266", "place": "4.1 Å into the Al₀.₂₅Ga₀.₇₅N from interface 2", "bonds_angstrom": {"Al274": 1.899, "Ga278": 1.956, "Ga285": 1.957, "Ga250": 1.959}, "iao_charge": -0.91, "N 1s shift, eV": {"HSE06": -0.06, "r²SCAN": -0.05, "PBEsol": -0.07}, "parts_of_PBEsol's_shift_eV": {"initial_state": -0.2, "final_state": 0.13}}, {"atom": "Ga256", "place": "6.1 Å into the Al₀.₂₅Ga₀.₇₅N from interface 2", "bonds_angstrom": {"N228": 1.95, "N230": 1.956, "N235": 1.957, "N272": 1.959}, "iao_charge": 0.85, "Ga 2p shift, eV": {"HSE06": 0.1, "r²SCAN": 0.1, "PBEsol": 0.1}, "parts_of_PBEsol's_shift_eV": {"initial_state": 0.06, "final_state": 0.04}}, {"atom": "Ga250", "place": "6.1 Å into the Al₀.₂₅Ga₀.₇₅N from interface 2", "bonds_angstrom": {"N226": 1.95, "N230": 1.956, "N237": 1.957, "N266": 1.959}, "iao_charge": 0.85, "Ga 2p shift, eV": {"HSE06": 0.1, "r²SCAN": 0.1, "PBEsol": 0.1}, "parts_of_PBEsol's_shift_eV": {"initial_state": 0.06, "final_state": 0.04}}], "with_the_defect": [{"charge": "+1", "net_spin_moment_mu_B": 0, "Fermi levels at which our DFT code's HSE06 has it lowest of the charges that stayed at the defect, in eV over the valence edge of GaN where that layer comes nearest, in a gap of 3.21 eV": [0.0, 2.74], "place": "4.9 Å into the Al₀.₂₅Ga₀.₇₅N from interface 2", "new_bonds_angstrom": {"N202–Ga250": 2.32, "Ga250–H321": 1.94, "N266–H321": 1.01}, "broken_bonds_angstrom": {"Ga250–N266": 2.95}, "atoms_with_a_hole": [{"atom": "N266", "which": "bonded to the added H", "place": "3.9 Å into the Al₀.₂₅Ga₀.₇₅N from interface 2", "bonds_angstrom": {"H321": 1.005, "Al274": 1.911, "Ga278": 1.969, "Ga285": 1.969}, "iao_charge": -0.84, "N 1s shift, eV": {"HSE06": 1.24, "r²SCAN": 1.25, "PBEsol": 1.06}, "parts_of_PBEsol's_shift_eV": {"initial_state": 0.54, "final_state": 0.52}, "change_eV": {"HSE06": 1.3, "r²SCAN": 1.3, "PBEsol": 1.13}, "parts_of_PBEsol's_change_eV": {"initial_state": 0.73, "final_state": 0.4}, "size_check_eV": 0.03}, {"atom": "Ga256", "which": "3.4 Å from the defect's centre", "place": "6.1 Å into the Al₀.₂₅Ga₀.₇₅N from interface 2", "bonds_angstrom": {"N228": 1.946, "N235": 1.952, "N272": 1.956, "N230": 1.969}, "iao_charge": 0.86, "Ga 2p shift, eV": {"HSE06": 0.47, "r²SCAN": 0.46, "PBEsol": 0.43}, "parts_of_PBEsol's_shift_eV": {"initial_state": 0.39, "final_state": 0.04}, "change_eV": {"HSE06": 0.38, "r²SCAN": 0.36, "PBEsol": 0.33}, "parts_of_PBEsol's_change_eV": {"initial_state": 0.33, "final_state": 0.0}, "size_check_eV": 0.04}, {"atom": "Ga250", "which": "bonded to the added H", "place": "6.0 Å into the Al₀.₂₅Ga₀.₇₅N from interface 1", "bonds_angstrom": {"N226": 1.887, "N230": 1.891, "N237": 1.892, "H321": 1.944, "N202": 2.321}, "iao_charge": 0.85, "Ga 2p shift, eV": {"HSE06": 1.22, "r²SCAN": 1.17, "PBEsol": 1.11}, "parts_of_PBEsol's_shift_eV": {"initial_state": 1.22, "final_state": -0.11}, "change_eV": {"HSE06": 1.12, "r²SCAN": 1.07, "PBEsol": 1.02}, "parts_of_PBEsol's_change_eV": {"initial_state": 1.16, "final_state": -0.14}, "size_check_eV": 0.03}], "near_atoms_angstrom": {"H321": [0.0, 0.0, 0.0], "N266": [0.0, 0.02, 1.01], "Ga250": [0.0, -0.01, -1.94], "Al274": [0.0, 1.88, 1.44], "Ga285": [-1.65, -0.96, 1.44], "Ga278": [1.65, -0.96, 1.44], "N237": [-1.65, -0.93, -1.86], "N230": [1.65, -0.93, -1.86], "N226": [0.0, 1.87, -1.93], "N270": [-1.55, 2.73, 0.77], "N262": [1.55, 2.73, 0.77], "N257": [-3.17, -0.01, 0.69], "N258": [3.18, -0.01, 0.69], "N263": [-1.62, -2.78, 0.76], "N272": [1.63, -2.78, 0.76], "Ga254": [-1.59, 2.74, -1.19], "Ga246": [1.59, 2.74, -1.19], "Ga256": [1.6, -2.78, -1.19]}, "PBEsol's initial-state changes of the near atoms' lines, with no hole, eV": {"N266 1s": 0.73, "Ga250 2p": 1.16, "Al274 2p": 0.32, "Ga285 2p": 0.37, "Ga278 2p": 0.37, "N237 1s": 0.59, "N230 1s": 0.59, "N226 1s": 0.58, "N270 1s": 0.3, "N262 1s": 0.3, "N257 1s": 0.31, "N258 1s": 0.31, "N263 1s": 0.33, "N272 1s": 0.33, "Ga254 2p": 0.33, "Ga246 2p": 0.33}}, {"charge": "−1", "net_spin_moment_mu_B": 0, "Fermi levels at which our DFT code's HSE06 has it lowest of the charges that stayed at the defect, in eV over the valence edge of GaN where that layer comes nearest, in a gap of 3.21 eV": [2.74, 3.21], "place": "5.4 Å into the Al₀.₂₅Ga₀.₇₅N from interface 2", "new_bonds_angstrom": {"Ga247–H321": 1.83, "Ga250–H321": 1.83, "Ga256–H321": 1.83}, "atoms_with_a_hole": [{"atom": "N266", "which": "2.4 Å from the defect's centre", "place": "4.1 Å into the Al₀.₂₅Ga₀.₇₅N from interface 2", "bonds_angstrom": {"Al274": 1.865, "Ga278": 1.955, "Ga285": 1.955, "Ga250": 1.992}, "iao_charge": -0.91, "N 1s shift, eV": {"HSE06": -0.7, "r²SCAN": -0.67, "PBEsol": -0.64}, "parts_of_PBEsol's_shift_eV": {"initial_state": -0.72, "final_state": 0.08}, "change_eV": {"HSE06": -0.64, "r²SCAN": -0.62, "PBEsol": -0.57}, "parts_of_PBEsol's_change_eV": {"initial_state": -0.52, "final_state": -0.05}, "size_check_eV": -0.01}, {"atom": "Ga256", "which": "bonded to the added H", "place": "6.1 Å into the Al₀.₂₅Ga₀.₇₅N from interface 2", "bonds_angstrom": {"H321": 1.83, "N230": 1.985, "N235": 1.986, "N272": 1.992, "N228": 2.038}, "iao_charge": 0.82, "Ga 2p shift, eV": {"HSE06": -0.61, "r²SCAN": -0.62, "PBEsol": -0.58}, "parts_of_PBEsol's_shift_eV": {"initial_state": -0.58, "final_state": 0.0}, "change_eV": {"HSE06": -0.71, "r²SCAN": -0.72, "PBEsol": -0.68}, "parts_of_PBEsol's_change_eV": {"initial_state": -0.64, "final_state": -0.04}, "size_check_eV": -0.01}, {"atom": "Ga250", "which": "bonded to the added H", "place": "6.1 Å into the Al₀.₂₅Ga₀.₇₅N from interface 2", "bonds_angstrom": {"H321": 1.831, "N230": 1.984, "N237": 1.985, "N266": 1.992, "N226": 2.034}, "iao_charge": 0.82, "Ga 2p shift, eV": {"HSE06": -0.62, "r²SCAN": -0.62, "PBEsol": -0.59}, "parts_of_PBEsol's_shift_eV": {"initial_state": -0.6, "final_state": 0.01}, "change_eV": {"HSE06": -0.72, "r²SCAN": -0.73, "PBEsol": -0.69}, "parts_of_PBEsol's_change_eV": {"initial_state": -0.66, "final_state": -0.03}, "size_check_eV": 0.0}], "near_atoms_angstrom": {"H321": [0.0, 0.0, 0.0], "Ga256": [1.49, -0.86, -0.62], "Ga250": [0.0, 1.72, -0.62], "Ga247": [-1.49, -0.86, -0.62], "N263": [-1.66, -0.96, 1.36], "N272": [1.66, -0.96, 1.36], "N266": [0.0, 1.92, 1.36], "N237": [-1.7, 0.98, -1.33], "N230": [1.7, 0.98, -1.33], "N235": [0.0, -1.97, -1.33], "Ga283": [0.0, -1.83, 1.9], "Ga285": [-1.59, 0.92, 1.9], "Ga278": [1.59, 0.92, 1.9], "Ga219": [0.0, -1.86, -3.24], "Ga221": [-1.61, 0.93, -3.24], "Ga214": [1.61, 0.93, -3.24], "Al241": [-3.2, 1.85, -0.67]}, "PBEsol's initial-state changes of the near atoms' lines, with no hole, eV": {"Ga256 2p": -0.64, "Ga250 2p": -0.66, "Ga247 2p": -0.65, "N263 1s": -0.52, "N272 1s": -0.52, "N266 1s": -0.52, "N237 1s": -0.78, "N230 1s": -0.78, "N235 1s": -0.77, "Ga283 2p": -0.3, "Ga285 2p": -0.31, "Ga278 2p": -0.31, "Ga219 2p": -0.38, "Ga221 2p": -0.39, "Ga214 2p": -0.4, "Al241 2p": -0.47}}], "agreement_of_the_functionals_on_the_changes": {"margin": 0.1, "all methods": {"on_each_atom's_sign": {"agree": 6, "disagree": 0}, "on_each_pair's_order": {"agree": 12, "disagree": 0, "too_close_to_tell": 3}}, "r²SCAN against HSE06": {"on_each_atom's_sign": {"agree": 6, "disagree": 0}, "on_each_pair's_order": {"agree": 12, "disagree": 0, "too_close_to_tell": 3}, "mean_difference": -0.0117, "mean_absolute_difference_as_percent_of_the_mean_size": 2.3, "mean_absolute_difference_in_changes_between_atoms_as_percent_of_their_mean_size": 2.5}, "PBEsol against HSE06": {"on_each_atom's_sign": {"agree": 6, "disagree": 0}, "on_each_pair's_order": {"agree": 12, "disagree": 0, "too_close_to_tell": 3}, "mean_difference": -0.0317, "mean_absolute_difference_as_percent_of_the_mean_size": 9.2, "mean_absolute_difference_in_changes_between_atoms_as_percent_of_their_mean_size": 10.1}}, "median minutes for one hole on 32 CPUs, with each functional starting from the last one's orbitals": {"PBEsol": 11.1, "r²SCAN": 8.9, "HSE06": 133.2}, "run_times": ["single points of the ground state in VASP, in PBEsol, then r²SCAN, then HSE06, 3 runs (320 to 321 atoms): 8,297 to 12,587 s each on 32 vCPUs (AMD EPYC).", "single points with a core hole in VASP, in PBEsol, then r²SCAN, then HSE06, 13 runs (320 to 321 atoms): 5,582 to 14,568 s each on 32 vCPUs (AMD EPYC, Intel Xeon)."]}